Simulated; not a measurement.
{"material": "amorphous Sc₅₀Y₅₀ oxide", "nominal_atomic_percent": {"O": 60.0, "Sc": 20.0, "Y": 20.0}, "how_its_cells_were_made": "The learned potential PET-MAD-S 1.6 cooled 6 melts of about 100 atoms (starting temperature 3700 to 4300 K) at 81 to 280 K/ps, with its pressure corrected to DFT's, to 45% of their starting temperature, and then to 300 K in a few ps. VASP, in r²SCAN+rVV10 without spin, then relaxed each glass's atoms and volume at 0 K. Springs kept the hot anions from pairing. So fast a quench leaves more disorder than a real glass has, and the composition may really crystallise or unmix.", "remarks": ["Some of these results are doubtful; see the notes after them."], "cell": "Number 3 of 5. One cell's values scatter about the glass's.", "atoms_in_the_cell": {"O": 60, "Sc": 20, "Y": 20}, "structure": {"method": "A learned potential's quench, last relaxed in r²SCAN+rVV10 by our DFT code.", "cubic_cell_side_angstrom": 10.969, "positions_angstrom": {"O": [[7.23, 3.66, 2.17], [3.95, 10.02, 8.73], [1.63, 2.94, 3.6], [2.42, 5.28, 5.94], [1.49, 8.29, 5.49], [1.47, 7.35, 8.2], [6.56, 9.2, 2.27], [8.11, 8.38, 8.21], [6.36, 9.69, 10.22], [9.8, 8.69, 6.04], [5.12, 5.84, 4.76], [6.95, 8.51, 5.49], [7.93, 6.47, 2.62], [4.41, 1.02, 0.5], [5.05, 7.32, 9.39], [6.73, 6.48, 7.44], [1.4, 1.9, 8.08], [5.23, 6.5, 1.58], [1.18, 0.31, 2.97], [5.67, 3.14, 5.24], [0.49, 0.33, 5.57], [1.17, 10.08, 8.29], [9.52, 1.01, 1.79], [7.5, 3.7, 7.93], [2.9, 6.44, 10.84], [9.16, 1.4, 7.0], [6.95, 1.9, 10.31], [8.54, 4.87, 10.94], [9.78, 6.32, 7.59], [3.1, 2.44, 5.87], [6.61, 1.02, 2.23], [4.75, 1.92, 8.53], [3.73, 9.27, 0.68], [0.47, 6.22, 1.24], [1.14, 8.84, 0.01], [9.86, 7.45, 10.1], [9.46, 10.53, 9.04], [10.21, 3.56, 2.29], [8.67, 2.72, 4.6], [4.73, 4.56, 7.74], [9.88, 2.3, 9.78], [6.66, 0.07, 7.8], [1.55, 0.76, 0.06], [2.74, 5.75, 2.9], [0.25, 8.65, 2.66], [9.06, 9.46, 0.99], [10.73, 5.76, 3.97], [6.55, 0.53, 4.96], [7.36, 7.27, 10.93], [1.72, 4.55, 8.86], [4.32, 3.39, 2.24], [8.13, 5.24, 5.58], [1.96, 3.77, 0.81], [4.0, 8.48, 3.34], [10.93, 3.88, 6.39], [5.44, 4.28, 10.89], [4.0, 7.8, 6.86], [3.85, 1.05, 3.48], [3.46, 10.66, 5.96], [9.25, 10.57, 4.03]], "Sc": [[8.26, 7.21, 6.36], [0.92, 4.71, 2.56], [2.37, 0.88, 4.78], [9.01, 3.43, 6.53], [6.92, 5.48, 1.04], [0.06, 9.46, 4.54], [6.81, 2.18, 3.94], [8.31, 1.22, 8.82], [1.87, 3.55, 7.03], [6.13, 4.93, 6.32], [8.07, 10.57, 2.39], [8.23, 9.08, 10.14], [5.31, 0.37, 9.66], [2.62, 9.29, 7.11], [5.8, 3.47, 9.04], [5.72, 2.47, 1.06], [0.07, 0.64, 7.55], [2.44, 10.08, 10.14], [3.76, 5.04, 1.07], [5.4, 8.06, 0.16]], "Y": [[6.13, 7.51, 3.54], [2.28, 7.79, 1.69], [8.2, 6.09, 9.15], [8.07, 10.42, 5.98], [3.71, 3.93, 4.32], [2.61, 1.86, 1.82], [1.04, 2.71, 10.0], [5.83, 8.63, 7.86], [0.08, 10.43, 1.22], [3.49, 6.22, 8.42], [4.98, 1.22, 6.45], [8.84, 4.75, 3.59], [0.85, 6.25, 10.07], [10.5, 1.72, 3.69], [4.77, 10.41, 2.35], [10.5, 8.54, 8.25], [0.37, 6.14, 6.04], [9.65, 7.37, 1.45], [8.85, 2.81, 0.68], [3.28, 7.12, 4.88]]}}, "density": {"method": "The volume that VASP's r²SCAN+rVV10 gave after the learned potential's quench.", "known_error": "It was 4% from the measured density (root mean square) in 45 oxide glasses and dense films.", "g_per_cm3": 4.58}, "thermal_conductivity": {"method": "Calculated by the harmonic theory of Allen and Feldman, in r²SCAN+rVV10 without spin, by our plane-wave PAW DFT code. That relaxed the cell's atoms again at its volume, to 0.003 eV/Å, and found its force constants by perturbation theory, at 500 eV and Γ. They were interpolated to 4×4×4 wavevectors, with the long-ranged forces of the Born charges. A mode's diffusivity sums its couplings to the others by the heat flux, and we gave that sum's delta function a Gaussian's standard deviation of 1.1 meV, which is four spacings of the lower half of the modes. The modes have Bose–Einstein statistics, and the structure is frozen at every temperature. Anharmonicity, the long free paths of sound waves, any electrons' heat and a film's interfaces are left out.", "known_error": "It usually reads low, and it failed its check on films. For about 55 bulk oxide glasses at room temperature, it gave a median 0.8 of the measured value, and 0.65 to 1.1 for eight in ten. About a quarter of those were measured as diffusivities, which we multiplied by our own heat capacities. For 19 oxide and nitride films the median was 0.8 too, but that range was 0.5 to 1.6, and it predicted the changes between one laboratory's films no better than assuming none. In–Zn and In–Ga–Zn oxides read 0.45 to 0.75, and no oxide of Hf or Zr could be checked. Other temperatures are nearly unchecked, and the cold values can be much lower still, as Si₃N₄'s was at 100 K.", "at_300_k_w_per_m_k": 1.01, "along_x_y_and_z_at_300_k_w_per_m_k": [1.01, 0.999, 1.01], "by_temperature_w_per_m_k": {"100 K": 0.489, "150 K": 0.702, "200 K": 0.846, "250 K": 0.942, "300 K": 1.01, "400 K": 1.08, "500 K": 1.12, "600 K": 1.15}}, "dielectric_response": {"method": "Perturbation theory in r²SCAN+rVV10 by our DFT code, on a shifted 2×2×2 mesh, with the ions' part from the harmonic modes at Γ. One soft mode can dominate that part in a cell.", "known_error": "These weren't themselves checked against measurements. In 356 oxide cells both constants were a median 2% above those of a method in VASP, whose static constant erred by about 25% against measured oxides. That one was 1.6 to 1.8 times too high for five of nine films with much La or Zr, and only 0.4 to 0.6 of the four highest measured constants, those of Nb₂O₅, SrTa₂O₆, LaLuO₃ and a bismuth borate.", "electronic_dielectric_constant": 4.13, "static_dielectric_constant": 18.6, "mean_born_charges_e": {"O": -2.47, "Sc": 3.68, "Y": 3.75}}, "notes_on_the_results": {"remarks": ["2 of the 6 melts showed Bragg peaks at first, and ended amorphous only when cooled again, faster.", "1 of the 6 melts ended with crystallites or stacked layers, and is left out."]}, "run_times": ["r²SCAN+rVV10 relaxation, perturbation theory with a field and Allen–Feldman sums in our DFT code (100 atoms): 540 s on 16 vCPUs (AMD EPYC)."]}